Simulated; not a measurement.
{"formula": "CsH", "space_group": "Fm-3m", "property": "relaxed structure and ground state", "method": {"name": "r²SCAN", "program": "ABINIT 10.8.3", "in_general": "The crystal is relaxed with density functional theory in ABINIT, a plane-wave PAW code, using r²SCAN, a meta-GGA functional, with spin. DFT starts from a learned potential's guess (PET-MAD or PET-OMat) where that lies near the starting structure, and from the starting structure too where the guess goes far. A few collinear magnetic orders are tried wherever a moment survives, and the relaxation keeps the starting symmetry unless such an order lowers it. All this is at 0 K, for perfectly ordered crystals, without zero-point energy, spin–orbit coupling, a Hubbard U or long-range dispersion forces. ABINIT's PAW files are the JTH set, which was made with PBE."}, "structure": {"cell": {"a": 6.399}, "sites": [["Cs", "4a", 0, 0, 0], ["H", "4b", 0.5, 0.5, 0.5]], "relaxed_in": "r²SCAN", "starting_structure": "a measured one from the Crystallography Open Database", "before_relaxation": {"space_group": "Fm-3m", "cell": {"a": 6.376}, "sites": [["Cs", "4a", 0, 0, 0], ["H", "4b", 0.5, 0.5, 0.5]]}}, "values": {"volume_Å3_per_atom": 32.76, "density_g_per_cm3": 3.39, "formation_energy_eV_per_atom": -0.254, "band_gap_eV": 2.68, "least_direct_gap_eV": 2.68, "magnetic_order": "none"}, "measured": ["Measured at an unlisted temperature: a = 6.376 Å (Wyckoff, Crystal Structures, volume 1, 1963; COD 9008622). The relaxed volume is 1.1% larger."], "notes_on_the_results": {"notes": ["Relaxed CsH: space group Fm-3m, 2 atoms in the primitive cell, 32.76 Å³ per atom, 3.39 g/cm³", "Neighbours: Cs has 6 H at 3.20 Å [CsH₆ octahedron]. H has 6 Cs at 3.20 Å.", "Formation energy: −0.254 eV per atom, from bcc Cs (space group Im-3m) and H₂ molecules.", "Magnetism: no moments survive from a start with parallel spins.", "Band gap (r²SCAN): 2.68 eV, direct, at L."]}, "run_times": {"this_calculation": ["ABINIT, r²SCAN single point, 2 runs (2 atoms): 28 s (4×4×4 k-mesh, spin-polarised, light settings) and 48 s (7×7×7 k-mesh) on 16 vCPUs.", "The learned potential PET-OMat, finite-difference Hessian to precondition DFT's relaxation (2 atoms): 9 s on 4 vCPUs (AMD EPYC).", "ABINIT, r²SCAN relaxation (2 atoms, 4×4×4 k-mesh, 3 steps): 60 s on 16 vCPUs (Intel Xeon).", "ABINIT, r²SCAN single point with band energies (2 atoms, 5×5×5 k-mesh, bands at 67 k-points): 52 s on 16 vCPUs (AMD EPYC).", "Together these used 51 vCPU-minutes."]}}